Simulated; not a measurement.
{"formula": "CaGa2Se4", "space_group": "I422", "property": "point defect", "of": {"defect": "Ga on Ca's site"}, "method": {"name": "r²SCAN+rVV10 supercell at one k-point, searched from several starting structures in PBEsol, corrected for its size, and set against HSE06's band edges", "program": "VASP 6.6.1, with our DFT code for the band edges and the permittivity, and pydefect 0.10.1 for the correction", "known_error": "This sort of defect wasn't checked systematically, but donors' levels deeper than 0.1 eV were 0.4 eV from measured ones on average, and anion vacancies' 0.6 eV, and localised holes were up to 0.8 eV too deep; formation energies were 0.5 eV off for Schottky and Frenkel pairs, nearly all in halides, and a like calculation of neutral oxygen vacancies was 0.8 eV off."}, "notes": ["Charges from +1 to −3 were calculated, in a supercell of 56 atoms whose images lie 12.3 Å apart. There, at one mean-value k-point, away from Γ, VASP relaxed 23 defect structures with PBEsol, and then, with r²SCAN+rVV10, the best at each charge that the defect held. A relaxation stops, often at its first step in the second functional, once it is predicted to gain under 4 meV more in the first or 8 meV in the second, and that gain is counted. One that runs out of steps may have up to 50 meV left. The size correction (after Kumagai and Oba) uses a static permittivity of 11.6 to 18.2 by axis.", "The remaining notes are on the crystal's structure and ground state.", "The gap in r²SCAN+rVV10 is typically 20 to 30% too narrow, by our tests."], "caution": "Some of these results are doubtful; see the notes after them.", "structure": {"cell": {"a": 7.487, "c": 6.196}, "sites": [["Ca", "2a", 0, 0, 0], ["Ga", "4c", 0, 0.5, 0], ["Se", "8j", 0.1749, 0.6749, 0.25]], "relaxed_in": "r²SCAN+rVV10", "starting_structure": "a calculated one from the Alexandria database"}, "values": {"host_band_gap_eV": 2.63, "stable_charges": [1, 0, -1], "transition_levels": [{"charges": "+1/0", "above_valence_band_eV": 0.85, "below_conduction_band_eV": 1.77}, {"charges": "0/-1", "above_valence_band_eV": 0.95, "below_conduction_band_eV": 1.67, "kind": "hole localised at the defect"}], "formation_energy_with_fermi_level_at_valence_band_top_eV": {"+1": 0.58, "0": 1.43, "-1": 2.38, "-2": 5.75}, "formation_energy_with_fermi_level_in_mid_gap_eV": 1.07, "growth_for_these_energies": {"favours_the_defect": "most", "chemical_potentials_from_elements_at_0_K_eV": {"Ga": -0.59, "Ca": -3.91}, "in_equilibrium_with": ["the phases into which the crystal would decompose, in its place", "solid CaSe from the Materials Project", "solid GaSe from the Materials Project"]}, "opposite_growth": {"chemical_potentials_from_elements_at_0_K_eV": {"Ga": -1.74, "Ca": -4.67}, "in_equilibrium_with": ["the phases into which the crystal would decompose, in its place", "elemental Se", "solid CaSe from the Materials Project", "solid Ga₂Se₃ from the Materials Project"], "adds_to_formation_energy_eV": 0.38}, "unpaired_electrons": {"+1": 0, "0": 1, "-1": 0}}, "ground_state": {"method": "r²SCAN+rVV10", "program": "our DFT code", "energy_above_hull_meV_per_atom": 34, "magnetic_order": "none"}, "notes_on_the_results": {"notes": ["Aligned by the mean electrostatic potential, HSE06's valence-band top lies 0.27 eV below r²SCAN+rVV10's, and its conduction-band bottom 0.32 eV above r²SCAN+rVV10's, whose gap is 2.04 eV with the supercell's settings. Unless it is said below, a deep level stays put while those edges move, so its depth changes by that edge's shift.", "At the level (0/−1) the hole is localised on a single Ga (one with 4 Se neighbours). Its energy is taken from the orbital that it empties, in the distorted cell with that orbital filled, since r²SCAN would spread it out, and moves with the valence-band top from r²SCAN to HSE06. In our tests holes that spread this far over their neighbours came out 0.2 to 0.3 eV too deep in a cell of the usual size.", "At a charge of +1, it has 4 Se at 2.58 Å, where Ca had 8 Se at 3.17 Å and 4 Ga at 3.74 Å (of which 4 Ga are now 4.03 Å away and 4 Se are now 4.28 Å away), and lies 1.6 Å off the site. At a charge of −1, it has 8 Se at 3.01 to 3.40 Å and 1 Ca at 3.53 Å, where Ca had 8 Se at 3.17 Å and 4 Ga at 3.74 Å (of which 4 Ga are now 4.57 Å away and 4 Se are now 5.14 Å away), and lies 2.7 Å off the site. At a charge of 0 the defect has the localised hole. 40% of its orbital is on one Ga, with 38% in all on four Se nearby. The Ga's 4 bonds to Se, of 3.02 Å, shorten by 0.25 Å. The Ga moves 0.50 Å relative to those neighbours.", "These energies put the crystal 25 meV per atom above its competing phases of other formulas, which is within the functional's error, so it is taken as level with them, which narrows the chemical potentials' range or fixes them.", "The following capture's numbers are only for information, and aren't settled, since the carrier is loosely trapped, and in GaN such a one's emission came out 0.8 eV too low. At a charge of 0 the defect can capture an electron from the conduction-band bottom, which frees 1.68 eV. The atoms then move, by 5.4 amu^½ Å in mass-weighted distance, and give 0.58 eV to phonons, so the emission peaks at 1.10 eV. Of that relaxation, 0.11 eV is the correction for the cell's size, mostly for the ions' polarisation beyond it. The motion and its forces are only those within the cell. By the forces that set off that motion, the phonons' mean energy is 18 meV, and so the Huang–Rhys factor is 32. That makes the band 0.24 eV wide at half its height in the cold, and 0.41 eV at 300 K. The two states' parabolas cross 0.52 eV up, which is the classical barrier to capture without light. Any error in HSE06's gap passes into these energies.", "With the Fermi level at the valence-band top, the formation energy is 9.18 eV at a charge of −3. By these runs that charge is never stable, and in a larger cell the defect may not keep it.", "With the Fermi level less than 0.24 eV below the conduction-band bottom its energy is below zero, so it would form until it had pushed the Fermi level back.", "At a charge of −2, where it isn't stable, the last carriers may be the band's own, which only so small a cell holds near the defect. The charge 0 is stable by only 0.05 eV, which is within this method's error, so it may not be stable at all. At a charge of −1 it has moved so far that it is really an interstitial beside a vacancy. Only the nearest neighbours are listed, so longer bonds may be left out. HSE06 often makes so wide a gap too narrow, by a few tenths of an eV or, in the widest, by over 2 eV, so levels may lie further from one edge or both than is given, and one just inside the true gap may be missed. The edges' error also passes into the formation energies of charged states, and of those with a shallow or localised carrier.", "The remaining notes are on the crystal's structure and ground state.", "The crystal lies 34 meV per atom above another structure of this formula, a measured one (COD 1537523) in space group Fddd."]}, "run_times": {"this_property": ["Our DFT code, r²SCAN single point, 2 runs (7 atoms): 6 s (45 k-points) and 11 s (6×6×6 k-mesh) on 4 vCPUs (AMD EPYC).", "Our DFT code, r²SCAN single point with band energies, 4 runs (7 atoms): from 4 s (5×5×5 k-mesh, bands at 4 k-points) to 14 s (45 k-points, bands at 61 k-points) on 4 vCPUs (AMD EPYC), summing to 35 s.", "Our DFT code, HSE06 single point with band energies (7 atoms, 45 k-points, bands at 6 k-points): 69 s on 16 vCPUs (Intel Xeon).", "Our DFT code, r²SCAN DFPT Γ-point phonons, permittivity and Born charges with their ground state (7 atoms, 5×5×5 k-mesh, further k-points of its own for the field's response): 53 s on 16 vCPUs (Intel Xeon).", "pydefect, finite-size charge corrections, 29 runs: 2 to 4 s each on 4 vCPUs, summing to 76 s.", "Its runs, timed or not, include those on the perfect crystal, and any on an element, but not those behind its hull of competing phases."]}}